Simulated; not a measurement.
{"formula": "La3Pt", "space_group": "Pnma", "property": "Bader charges", "method": {"name": "r²SCAN, with Bader's analysis of the density", "program": "our DFT code", "known_error": "In our tests on over 100 crystals, our DFT code's and VASP's mean charges of an element differed by 0.01 e in the median, and by about 0.3 e at most, in perchlorates, where our DFT code's match a calculation with all the electrons."}, "notes": ["Sites are numbered by element in the order of the structure's list, and are given only where an element's atoms differ by 0.05 e or more.", "A Bader charge is not an oxidation state: in a salt it's usually smaller, and in an alloy it also counts how the atoms share the space.", "Our own script averages the atoms' charges, and gives any maximum of the density on a bond between two like atoms of a non-metal or metalloid to those atoms.", "Electrons between the atoms, as in an electride, count as an atom's unless the density has a maximum there.", "The values leave out spin–orbit coupling."], "structure": {"cell": {"a": 7.332, "b": 10.334, "c": 6.804}, "sites": [["La", "4c", 0.0259, 0.25, 0.1448], ["La", "8d", 0.1668, 0.0629, 0.6753], ["Pt", "4c", 0.3744, 0.25, 0.9298]], "relaxed_in": "r²SCAN", "starting_structure": "a calculated one from the Open Quantum Materials Database"}, "values": {"mean_charges_e": {"La": 0.71, "Pt": -2.14}, "charges_of_unlike_sites_e": {"La1": 0.75, "La2": 0.7}, "mean_basin_volumes_Å3": {"La": 31.6, "Pt": 34.1}}, "ground_state": {"method": "r²SCAN", "program": "our DFT code", "energy_above_hull_meV_per_atom": 9, "magnetic_order": "none"}, "run_times": {"this_property": ["Our DFT code, r²SCAN single point with Bader charges (16 atoms, 180 k-points): 42 s on 16 vCPUs (Intel Xeon)."]}}